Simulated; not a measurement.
{"formula": "Sc2AuN", "space_group": "Cmcm", "property": "magnetic ground state among collinear orders", "method": {"name": "r²SCAN", "program": "dft", "known_error": "On metals with no moment on V to Ni or in an f shell in our tests, it told rightly whether a magnet has a net moment or is an antiferromagnet in 4 of 7, gave moments to 7 of 18 that have no magnetic order, and made weak magnets' moments several times too large. Its competing phases and elements may have used any of our builds. Put on one zero, their energies agreed within 0.13 meV per atom in nine of ten, but about one magnetic run in fifty ended in another state."}, "notes": ["The moments are spins alone, and a site's is that within a sphere whose radius is about 0.4 of its atom's shortest bond.", "A label such as Sc1 counts that element's sites, in the structure's order.", "The values with spin–orbit coupling rest on a further run, with no atom moved and the spins started along c. All the others leave it out."], "caution": "Some of these results are doubtful; see the notes after them.", "values": {"magnetic_order": "ferromagnetic", "kind_of_order_is_decided_in_this_method": false, "net_moment_μB_per_formula_unit": 0.28, "magnetisation_T": 0.053, "site_moments_μB": {"Sc1": 0.05, "Sc2": 0.06}, "spin_polarisation_at_fermi_level_percent": -20, "with_spin_orbit": {"net_spin_moment_μB_per_formula_unit": 0.28}, "without_it_on_the_same_k_points": {"net_spin_moment_μB_per_formula_unit": 0.32}, "list_of_orders": [{"order": "parallel spins", "energy_meV_per_magnetic_atom": 0}, {"order": "no moments", "energy_meV_per_magnetic_atom": 3.6}]}, "structure": {"cell": {"a": 3.181, "b": 17.088, "c": 4.561}, "sites": [["Sc", "4c", 0, 0.1039, 0.25], ["Sc", "4c", 0, 0.2879, 0.25], ["Au", "4c", 0, 0.4531, 0.25], ["N", "4c", 0, 0.7022, 0.25]], "relaxed_in": "r²SCAN", "starting_structure": "a calculated one from the Alexandria database"}, "ground_state": {"method": "r²SCAN", "program": "dft", "energy_above_hull_meV_per_atom": 122}, "notes_on_the_results": {"notes": ["By their coarse meshes of k-points, the list's energies can be several meV off.", "The polarisation is averaged over about 0.1 eV, and is negative since it favours the minority spin.", "The magnetic order is undecided, since the lowest states are too close to rank with confidence. The values are for one of them. The pairs that N bridges at over 140° are Sc–N–Sc at 4.47 Å (176°) and 4.56 Å (171°). DFT often gives a metal weak moments that the real one lacks, so this one's may not be real.", "No state is clearly lower than this one, of those found from eight collinear starts. The list's distances and energies, per Sc, are from rougher runs with fewer k-points, on the structure relaxed from parallel spins. With the two compared states relaxed and with the full k-points, the best other state lies 1.4 meV per Sc higher. One rougher run, whose opposed spins are slight within the atomic spheres, ended 1.5 meV per Sc above parallel spins, and isn't counted among the other states."]}}